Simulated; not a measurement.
{"formula": "Mn4Co3", "space_group": "R-3", "property": "electric field gradients and quadrupole couplings", "method": {"name": "r²SCAN", "program": "dft", "known_error": "In our tests on 74 crystals, none a known magnet or with a U, 83 quadrupole couplings lay typically 10% from the measured ones, but small ones can be far off, and in four salts with nearly degenerate d orbitals Fe's Mössbauer splittings were mostly 1.6 to 3 times too large."}, "notes": ["The gradients are for atoms at rest. Vzz is the tensor's principal value of largest size. A coupling is the size of eQVzz/h, for the isotope's tabulated quadrupole moment Q (Stone, IAEA, INDC(NDS)-0833, 2021). A site's number counts its element's sites in the structure's order.", "The gradients are those of the magnetic state, whose order, uneven filling of the orbitals or slight distortion can give a site a gradient or an asymmetry that the structure's symmetry forbids. Where it makes a site's atoms differ, the largest is given. An NQR line leaves out the hyperfine field of that order, which would split it.", "The remaining notes are on the crystal's structure and ground state.", "r²SCAN puts the magnetic metals Cr, Fe and Co too low in energy beside many of their compounds, so one that has been made can seem unstable, most of all where that element is among its competing phases.", "r²SCAN can give a metal moments that are too large, or that the real one lacks, and can choose the wrong order.", "r²SCAN's large moments on Mn made several metals' volumes over 5% too large in our tests."], "caution": "Some of these results are doubtful; see the notes after them.", "structure": {"cell": {"a": 10.756, "c": 4.986}, "sites": [["Mn", "3a", 0, 0, 0], ["Mn", "3b", 0, 0, 0.5], ["Mn", "18f", 0.0493, 0.2446, 0.1713], ["Co", "18f", 0.0484, 0.2365, 0.6704]], "relaxed_in": "r²SCAN", "starting_structure": "a calculated one from the Alexandria database"}, "values": {"sites": {"Mn1": {"Vzz_1e21_V_per_m2": 0.3, "asymmetry": 0.0, "isotope": "55Mn", "quadrupole_coupling_size_MHz": 2.37, "highest_NQR_line_MHz": 0.71}, "Mn2": {"Vzz_1e21_V_per_m2": 3.13, "asymmetry": 0.0, "isotope": "55Mn", "quadrupole_coupling_size_MHz": 25.0, "highest_NQR_line_MHz": 7.5}, "Mn3": {"Vzz_1e21_V_per_m2": 1.18, "asymmetry": 0.4, "isotope": "55Mn", "quadrupole_coupling_size_MHz": 9.44, "highest_NQR_line_MHz": 2.75}, "Co": {"Vzz_1e21_V_per_m2": 2.38, "asymmetry": 0.52, "Vzz_axis": "at 59° to its shortest bond (to Mn)", "isotope": "59Co", "quadrupole_coupling_size_MHz": 24.2, "highest_NQR_line_MHz": 5.03}}}, "ground_state": {"method": "r²SCAN", "program": "dft", "energy_above_hull_meV_per_atom": 49, "magnetic_order": "ferrimagnetic"}, "notes_on_the_results": {"notes": ["By Löwdin's projections, Co's d orbitals hold 7.87 electrons, and dxy + dx²−y² − (dxz + dyz)/2 − dz² is +0.03, with z along the axis of Vzz. These counts move charge from anions to cations, so they compare only between sites with like neighbours, and to about 0.03 electron. A positive imbalance makes Vzz more positive, but uneven p orbitals, which aren't counted, often outweigh it.", "At Mn1, Mn2 and Mn3, a coarser mesh of k-points may change the gradient by up to a quarter, or by 0.04 × 10²¹ V/m² where it is small."]}, "run_times": {"this_property": ["r²SCAN single point with electric field gradients, 2 runs (14 atoms, spin-polarised): 53 s (640 k-points) and 93 s (1,080 k-points) on 16 vCPUs (AMD EPYC).", "r²SCAN single point (14 atoms, 640 k-points, spin-polarised): 70 s on 16 vCPUs (AMD EPYC).", "Together these used 58 vCPU-minutes."]}}